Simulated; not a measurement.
{"formula": "Mn3Rh3Pt2", "space_group": "Cmmm", "property": "magnetic ground state among collinear orders", "method": {"name": "r²SCAN", "program": "dft", "known_error": "On metals of V to Ni other than oxides and halides in our tests, it told rightly whether a magnet has a net moment or is an antiferromagnet in 82 of 96, made strong magnets' net moments 14% too large on average, and gave moments to 13 of 22 that have no magnetic order. Its competing phases and elements may have used any of our builds. Put on one zero, their energies agreed within 0.13 meV per atom in nine of ten, but about one magnetic run in fifty ended in another state."}, "notes": ["The moments are spins alone, and a site's is that within a sphere whose radius is about 0.4 of its atom's shortest bond.", "A label such as Mn1 counts that element's sites, in the structure's order.", "The values with spin–orbit coupling rest on a further run, with no atom moved and the spins started along c. All the others leave it out.", "Plain r²SCAN's moments in the antiferromagnetic metals that we tested were about right where the measured ones are large, but 1 to 2 μB too high where those are about 2 μB or less. Plain r²SCAN also gives moments, small or large, to many metals that have no magnetic order.", "r²SCAN's large moments on Mn made several metals' volumes over 5% too large in our tests."], "caution": "Some of these results are doubtful; see the notes after them.", "structure": {"cell": {"a": 7.474, "b": 7.811, "c": 3.89}, "sites": [["Mn", "2a", 0, 0, 0], ["Mn", "4j", 0, 0.2584, 0.5], ["Rh", "2b", 0.5, 0, 0], ["Rh", "4h", 0.2432, 0, 0.5], ["Pt", "4e", 0.25, 0.25, 0]], "relaxed_in": "r²SCAN", "starting_structure": "a calculated one from the Open Quantum Materials Database"}, "values": {"magnetic_order": "antiferromagnetic", "kind_of_order_is_decided_in_this_method": true, "net_moment_μB_per_formula_unit": 0.0, "site_moments_μB": {"Mn1": [3.88, -3.88], "Mn2": [3.87, -3.87], "Rh2": [0.17, -0.17], "Pt": [0.05, -0.05, 0.0]}, "with_spin_orbit": {"sizes_of_spin_moments_μB": {"Mn": 3.86, "Rh": {"from": 0.0, "to": 0.17}}}, "without_it_on_the_same_k_points": {"sizes_of_spin_moments_μB": {"Mn": 3.87, "Rh": {"from": 0.0, "to": 0.17}}}, "list_of_orders": [{"order": "spins opposed in half of the Mn1–Mn2 pairs at 2.93 Å and none of the Mn2–Mn2 pairs at 3.65 Å", "energy_meV_per_magnetic_atom": -96}, {"order": "the ground state's order (spins opposed in all of the Mn1–Mn2 pairs at 2.93 Å and 2/3 of the Mn2–Mn2 pairs at 3.65 Å)", "energy_meV_per_magnetic_atom": -96}, {"order": "spins opposed in all of the Mn1–Mn2 pairs at 2.93 Å and none of the Mn2–Mn2 pairs at 3.65 Å", "energy_meV_per_magnetic_atom": -81}, {"order": "parallel spins", "energy_meV_per_magnetic_atom": 0}]}, "ground_state": {"method": "r²SCAN", "program": "dft", "energy_above_hull_meV_per_atom": 49}, "notes_on_the_results": {"notes": ["By their coarse meshes of k-points, the list's energies can be several meV off.", "Spins are opposed in all of the Mn1–Mn2 pairs at 2.80 Å and in half of the Mn2–Mn2 pairs at 3.74 Å. The spins form alternating (110) layers, 1.4 to 2.6 Å apart.", "This is the lowest state found from 13 collinear starts. The list's distances and energies, per Mn, are from rougher runs with fewer k-points, on the structure relaxed from parallel spins. With the two compared states relaxed and with the full k-points, this state lies 133 meV per Mn below parallel spins. The order that is lowest in the list ends 10.1 meV per Mn above this one. The list leaves out further states, from −80 up.", "By our own fit to the orders' energies, the couplings compete. So a non-collinear order, which this search leaves out, may be lower."]}}